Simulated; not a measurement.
{"formula": "ZrGa2", "space_group": "Cmmm", "property": "Raman spectrum", "method": {"name": "harmonic modes at Γ, from force constants by perturbation theory in r²SCAN", "program": "The DFT code, with our own scripts for the modes and their symmetries", "known_error": "In our tests on 8 metals, half of 23 measured Raman lines were met within 2.1%, but three were 13 to 15% off."}, "notes": ["The lines' areas aren't calculated.", "The k-points can move a metal's low modes far: in our tests a denser mesh raised one by half in one metal, and made a large imaginary one real in another.", "The remaining notes are on the crystal's structure and ground state.", "A real form can lie above another if it is made at high pressure or temperature. DFT can also misrank two forms, as r²SCAN puts rutile above anatase, and hcp Co above bcc."], "caution": "Some of these results are doubtful; see the notes after them.", "values": {"lines_allowed_by_symmetry": 6, "strongest_line_cm-1": null, "strongest_line_percent_of_area": null, "strongest_line_efficiency_1e-9_per_cm_per_sr": null, "total_efficiency_1e-9_per_cm_per_sr": null, "lines": [{"frequency_cm-1": 135, "symmetry": "B3g", "kinetic_energy_and_motion": "Ga 71%, Zr 29%"}, {"frequency_cm-1": 144, "symmetry": "Ag", "kinetic_energy_and_motion": "Ga 96%"}, {"frequency_cm-1": 148, "symmetry": "B1g", "kinetic_energy_and_motion": "Ga 59%, Zr 41%"}, {"frequency_cm-1": 211, "symmetry": "Ag", "kinetic_energy_and_motion": "Zr 96%"}, {"frequency_cm-1": 215, "symmetry": "B3g", "kinetic_energy_and_motion": "Zr 71%, Ga 29%"}, {"frequency_cm-1": 223, "symmetry": "B1g", "kinetic_energy_and_motion": "Zr 59%, Ga 41%"}], "optical_modes_by_where_symmetry_allows_them": {"Raman": "2Ag + 2B1g + 2B3g", "infrared": "3B1u + 3B2u + 3B3u"}}, "structure": {"cell": {"a": 3.98, "b": 12.92, "c": 4.131}, "sites": [["Zr", "4i", 0, 0.3506, 0], ["Ga", "2a", 0, 0, 0], ["Ga", "2c", 0.5, 0, 0.5], ["Ga", "4j", 0, 0.1789, 0.5]], "relaxed_in": "r²SCAN", "starting_structure": "a measured one from the Crystallography Open Database"}, "ground_state": {"method": "r²SCAN", "program": "dft", "energy_above_hull_meV_per_atom": 26, "magnetic_order": "none"}, "notes_on_the_results": {"notes": ["In r²SCAN the crystal has no gap, so any laser would be in resonance.", "A separate calculation of its harmonic spectrum, by frozen waves, found no imaginary mode at its own wavevectors.", "The remaining notes are on the crystal's structure and ground state.", "The crystal lies 26 meV per atom above another structure of this formula, one from our own calculations in space group Imma."]}, "run_times": {"this_property": ["r²SCAN DFPT Γ-point phonons with their ground state (6 atoms, 864 k-points): 3.5 min on 16 vCPUs (AMD EPYC)."]}}